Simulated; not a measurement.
{"formula": "Li5SbS", "space_group": "P4/mmm", "property": "relaxed structure and formation energy", "method": {"name": "r²SCAN", "program": "dft", "known_error": "On compounds other than oxides and halides in our tests, it missed measured formation enthalpies by 0.06 eV per atom and volumes by 1.6% on average. Its competing phases and elements may have used any of our builds. Put on one zero, their energies agreed within 0.13 meV per atom in nine of ten, but about one magnetic run in fifty ended in another state."}, "notes": ["A learned potential took the relaxation's first steps, and DFT finished it. No distortion of lower symmetry was looked for, except any that an order of spins or orbitals brings, so the crystal may be unstable against one.", "The values with spin–orbit coupling rest on a further run, with no atom moved. All the others leave it out.", "The hull is built from a list of measured and predicted phases of these elements, in the same method. Most of those were relaxed by a learned potential and then loosely by DFT, which in a few left the potential's cell as it was.", "A label such as Li1 counts that element's sites, in the structure's order.", "The formation energy is relative to bcc Li, rhombohedral Sb and orthorhombic S₈.", "The relaxed crystal is itself among the listed phases, one from the Materials Project."], "caution": "Some of these results are doubtful; see the notes after them.", "structure": {"cell": {"a": 4.297, "c": 6.372}, "sites": [["Li", "1a", 0, 0, 0], ["Li", "4i", 0, 0.5, 0.2861], ["Sb", "1c", 0.5, 0.5, 0], ["S", "1b", 0, 0, 0.5]], "relaxed_in": "r²SCAN", "before_relaxation": {"source": "a calculated one from the Materials Project", "space_group": "P4/mmm", "cell": {"a": 4.301, "c": 6.418}, "sites": [["Li", "1a", 0, 0, 0], ["Li", "4i", 0, 0.5, 0.2865], ["Sb", "1c", 0.5, 0.5, 0], ["S", "1b", 0, 0, 0.5]]}}, "values": {"formation_energy_eV_per_atom": -1.015, "energy_above_hull_meV_per_atom": 56, "cohesive_energy_eV_per_atom": 2.93, "band_gap_eV": 1.03, "gap_is_direct": false, "least_direct_gap_eV": 1.76, "density_g_per_cm3": 2.66, "volume_Å3_per_atom": 16.81, "magnetic_order": "none", "formation_energy_with_spin_orbit_eV_per_atom": -1.015, "band_gap_with_spin_orbit_eV": 1.02, "least_direct_gap_with_spin_orbit_eV": 1.6, "dimensions_of_bonding": 3, "is_polar": false, "nearest_neighbours_Å": {"Li–S": 2.54, "Li–Li": 2.73, "Li–Sb": 2.82}, "neighbours": {"Li1": "8 Li at 2.82 Å, 4 Sb at 3.04 Å and 2 S at 3.19 Å", "Li2": "2 S at 2.54 Å, 3 Li (1 at 2.73 and 2 at 2.82 Å) and 2 Sb at 2.82 Å", "Sb": "12 Li (8 at 2.82 and 4 at 3.04 Å) [cuboctahedron]", "S": "10 Li (8 at 2.54 and 2 at 3.19 Å)"}, "lowest_mixture_of_other_formulas": [{"formula": "Li3Sb", "space_group": "P6_3/mmc", "share_of_atoms": 0.571, "formation_energy_eV_per_atom": -0.742, "structure_is_from": "the Materials Project"}, {"formula": "Li2S", "space_group": "Fm-3m", "share_of_atoms": 0.429, "formation_energy_eV_per_atom": -1.511, "structure_is_from": "the Materials Project"}], "energy_above_that_mixture_meV_per_atom": 56}, "notes_on_the_results": {"notes": ["Another structure of this formula, one from the Materials Project in space group Pnma, lies 2 meV per atom below the crystal, which counts as a tie, and its volume is about 3% larger.", "No moments survive from a start with parallel spins.", "The band gap is indirect, from R to M. The least direct gap lies at Γ.", "Without spin–orbit coupling, a narrow gap in r²SCAN of a compound of Sb, Te, Hg or Tl can be too wide as well as too narrow."]}, "run_times": {"relaxation_and_ground_state": ["The learned potential PET-MAD, first guess at the structure, which DFT may not use (7 atoms): 11 s on 4 vCPUs (AMD EPYC).", "r²SCAN single point, 3 runs (7 atoms): from 4 s (75 k-points) to 8 s (288 k-points) on 4 vCPUs (Intel Xeon), summing to 20 s.", "r²SCAN relaxation (7 atoms, 150 k-points, 5 steps): 8 s on 4 vCPUs (Intel Xeon).", "r²SCAN single point with band energies, 3 runs (7 atoms, 72 k-points): from 5 s (bands at 26 k-points) to 9 s (bands at 78 k-points) on 4 vCPUs (Intel Xeon), summing to 20 s.", "r²SCAN+SOC single point with band energies (7 atoms, 75 k-points, bands at 11 k-points): 7 s on 4 vCPUs (Intel Xeon).", "Together these used 4.4 vCPU-minutes."]}}